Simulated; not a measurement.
{"formula": "CrSiO3", "space_group": "C2/c", "property": "altermagnetism and spin splitting", "method": {"name": "r²SCAN+U (U = 1 eV on Cr)", "program": "dft", "known_error": "Its classing of a given order agreed with a second analysis for all 137 antiferromagnets in our tests, so it is as sure as the calculated order and structure."}, "notes": ["The remaining notes are on the crystal's structure and ground state.", "In our tests on oxides, the gap in r²SCAN with a U missed measured ones by 0.5 eV on average, and was about as often too wide as too narrow.", "r²SCAN+U can choose the wrong magnetic order, or give one to a crystal that really has none."], "caution": "The crystal's structure or ground state is in some doubt; see the notes after the results.", "structure": {"cell": {"a": 10.095, "b": 9.217, "c": 5.317, "beta": 111.39}, "sites": [["Cr", "4e", 0, 0.0999, 0.25], ["Cr", "4e", 0, 0.7347, 0.25], ["Si", "8f", 0.2073, 0.4114, 0.2266], ["O", "8f", 0.1202, 0.0955, 0.6495], ["O", "8f", 0.1281, 0.2583, 0.1413], ["O", "8f", 0.1523, 0.4959, 0.4418]], "relaxed_in": "r²SCAN+U (U = 1 eV on Cr)", "starting_structure": "a calculated one from the Open Quantum Materials Database"}, "values": {"is_altermagnet": false, "largest_spin_moment_within_a_sphere_μB": 3.14}, "ground_state": {"method": "r²SCAN+U", "program": "dft", "energy_above_hull_meV_per_atom": 110, "magnetic_order": "antiferromagnetic"}, "notes_on_the_results": {"notes": ["In the calculated order, spins are opposed in all of the Cr1–Cr2 pairs at 3.07 Å and in all of the Cr1–Cr1 pairs at 3.23 Å. An element's sites are numbered as they come in the structure. The real crystal's pattern can be another.", "It isn't an altermagnet, since an inversion takes one spin's atoms to the other's, which makes the two spins' bands the same at every k-point. None of the orders that were searched is one.", "The remaining notes are on the crystal's structure and ground state.", "The lowest calculated mixture of competing phases rests on the fitted energy of Cr, with which that metal's compounds are usually off by 0.1 eV for each of its atoms, and seldom by over 0.3. Alloys and other metal-rich compounds of Cr are left out in r²SCAN+U, and one of them might lower the mixture."]}}